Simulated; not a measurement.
{"material": "amorphous Sb₂₄Ge₂₃In₁₅Te₃₈", "nominal_atomic_percent": {"Ge": 23.0, "In": 15.0, "Sb": 24.0, "Te": 38.0}, "how_its_cells_were_made": "A learned potential (a NEP) cooled 6 melts of about 100 atoms (starting temperature 1200 K) at 0.7 K/ps, under 0.3 GPa, and another, PET-MAD, annealed them. VASP, in r²SCAN+rVV10 without spin, then relaxed each glass's atoms and volume at 0 K. The melts were cooled under a load, which was chosen to bring six trial glasses near their measured densities. So fast a quench leaves more disorder than a real glass has, and the composition may really crystallise or unmix.", "cell": "Number 4 of 6. One cell's values scatter about the glass's.", "atoms_in_the_cell": {"Ge": 24, "In": 15, "Sb": 25, "Te": 39}, "structure": {"method": "A learned potential's quench, last relaxed in r²SCAN+rVV10 by our DFT code.", "cubic_cell_side_angstrom": 14.781, "positions_angstrom": {"Ge": [[13.96, 8.71, 3.68], [8.83, 4.62, 4.5], [9.76, 8.68, 3.99], [8.58, 10.63, 10.45], [2.09, 12.11, 12.4], [0.95, 5.24, 4.27], [2.49, 0.55, 1.11], [1.19, 2.93, 3.41], [4.49, 0.07, 14.34], [11.23, 5.05, 11.94], [10.01, 14.47, 6.83], [10.25, 11.21, 4.23], [6.45, 9.61, 9.75], [7.48, 5.77, 10.21], [12.01, 8.9, 11.52], [11.24, 5.12, 4.4], [9.63, 8.52, 11.13], [0.22, 6.14, 11.73], [2.98, 7.73, 6.51], [10.42, 11.31, 14.17], [3.11, 6.48, 4.38], [3.81, 7.65, 2.23], [7.24, 10.09, 13.93], [5.12, 2.57, 3.6]], "In": [[4.11, 11.59, 1.77], [13.69, 14.21, 13.49], [7.3, 3.69, 2.44], [13.94, 11.75, 9.21], [5.78, 5.07, 8.19], [8.47, 0.3, 14.04], [10.73, 0.18, 11.97], [4.28, 4.72, 11.71], [14.61, 10.05, 14.29], [4.64, 13.39, 8.36], [7.61, 1.18, 7.24], [14.73, 14.67, 6.07], [11.97, 2.97, 0.98], [6.48, 1.48, 10.7], [9.62, 13.76, 3.05]], "Sb": [[8.2, 7.68, 13.2], [8.59, 4.58, 12.38], [0.05, 3.83, 10.3], [9.54, 6.94, 8.93], [11.96, 5.3, 9.37], [1.76, 11.18, 4.85], [12.8, 6.92, 13.14], [14.42, 5.63, 6.58], [8.19, 12.18, 12.55], [2.45, 0.44, 9.14], [3.33, 6.47, 8.88], [5.92, 7.6, 11.45], [10.16, 8.27, 1.33], [11.36, 2.8, 7.92], [12.93, 3.39, 5.58], [10.31, 10.89, 8.47], [2.16, 9.24, 12.56], [7.61, 7.02, 4.44], [4.58, 9.85, 6.23], [13.0, 8.97, 9.05], [14.1, 1.4, 2.14], [11.81, 5.65, 1.88], [1.72, 4.24, 7.99], [14.19, 12.78, 3.92], [5.45, 12.91, 5.45]], "Te": [[1.17, 12.62, 0.1], [4.71, 9.67, 14.42], [11.52, 0.29, 4.77], [9.13, 2.45, 10.5], [7.12, 0.27, 4.51], [0.63, 8.91, 6.36], [11.73, 7.54, 5.38], [6.4, 13.63, 0.98], [1.77, 9.51, 2.28], [6.94, 8.55, 7.37], [7.39, 6.45, 1.67], [0.6, 1.83, 14.41], [8.54, 3.96, 7.02], [12.6, 11.09, 5.54], [5.8, 2.2, 13.34], [13.78, 1.2, 8.5], [0.56, 13.76, 10.87], [11.53, 13.45, 8.94], [7.31, 13.88, 9.4], [5.02, 4.83, 5.14], [14.55, 6.34, 2.12], [12.31, 2.84, 12.9], [0.8, 8.26, 10.1], [2.15, 1.66, 5.47], [9.34, 1.99, 1.52], [12.66, 11.35, 12.28], [3.36, 13.69, 3.71], [2.17, 6.16, 13.45], [5.43, 9.45, 3.51], [12.52, 10.0, 1.55], [1.44, 12.54, 7.52], [2.27, 2.37, 11.43], [8.71, 11.99, 6.37], [3.29, 3.21, 1.72], [8.36, 10.66, 1.46], [11.07, 13.67, 0.54], [4.43, 13.25, 12.27], [5.05, 2.26, 8.37], [4.13, 10.76, 9.5]]}}, "density": {"method": "The volume that VASP's r²SCAN+rVV10 gave after the learned potential's quench.", "known_error": "It was about 4% under the measured density in 32 chalcogenide glasses and films.", "g_per_cm3": 5.91}, "thermal_conductivity": {"method": "Calculated by the harmonic theory of Allen and Feldman, in r²SCAN+rVV10 without spin, by our plane-wave PAW DFT code. That relaxed the cell's atoms again at its volume, to 0.003 eV/Å, and found its force constants by perturbation theory, at 300 eV and Γ. They were interpolated to 4×4×4 wavevectors. The long-ranged forces of the Born charges are left out in this cell, where the filled and empty levels at that k-point, which may be a defect's, lie within 0.5 eV, and the levels there are smeared by 0.05 eV. A mode's diffusivity sums its couplings to the others by the heat flux, and we gave that sum's delta function a Gaussian's standard deviation of 0.29 meV, which is four spacings of the lower half of the modes. The modes have Bose–Einstein statistics, and the structure is frozen at every temperature. Anharmonicity, the long free paths of sound waves, any electrons' heat and a film's interfaces are left out.", "known_error": "It usually reads low, and it failed its check on changes. For about 35 chalcogenide glasses and films at room temperature, it gave a median of about 0.75 of the measured value, and 0.6 to 1.15 for eight in ten. Most bulk selenides read about 0.7, as did Ge₂Sb₂Te₅, the best-measured film, while one laboratory's films and two Te-rich glasses mostly read high. It followed the changes among bulk Ge–Ga–Se glasses, but among like tellurides it did worse than assuming none. Other temperatures are unchecked, and many such glasses soften or crystallise below 600 K.", "at_300_k_w_per_m_k": 0.172, "along_x_y_and_z_at_300_k_w_per_m_k": [0.192, 0.17, 0.153], "by_temperature_w_per_m_k": {"100 K": 0.161, "150 K": 0.167, "200 K": 0.17, "250 K": 0.171, "300 K": 0.172, "400 K": 0.172, "500 K": 0.173, "600 K": 0.173}}, "run_times": ["r²SCAN+rVV10 relaxation, perturbation theory and Allen–Feldman sums in our DFT code (103 atoms): 2,877 s on 16 vCPUs (AMD EPYC)."]}